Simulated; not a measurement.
{"formula": "K8CaTe6", "space_group": "I-42m", "property": "Bader charges", "method": {"name": "r²SCAN+rVV10, with Bader's analysis of the density", "program": "our DFT code", "known_error": "In our tests on over 100 crystals, our DFT code's and VASP's mean charges of an element differed by 0.01 e in the median, and by about 0.3 e at most, in perchlorates, where our DFT code's match a calculation with all the electrons."}, "notes": ["Sites are numbered by element in the order of the structure's list, and are given only where an element's atoms differ by 0.05 e or more.", "A Bader charge is not an oxidation state: in a salt it's usually smaller, and in an alloy it also counts how the atoms share the space.", "Our own script averages the atoms' charges, and gives any maximum of the density on a bond between two like atoms of a non-metal or metalloid to those atoms.", "Electrons between the atoms, as in an electride, count as an atom's unless the density has a maximum there.", "The values leave out spin–orbit coupling."], "structure": {"cell": {"a": 13.376, "c": 6.107}, "sites": [["K", "16j", 0.0892, 0.2743, 0.265], ["Ca", "2a", 0, 0, 0], ["Te", "4c", 0, 0.5, 0], ["Te", "8i", 0.148, 0.148, 0.7726]], "relaxed_in": "r²SCAN+rVV10", "starting_structure": "a calculated one from the Materials Project"}, "values": {"mean_charges_e": {"K": 0.77, "Ca": 1.46, "Te": -1.27}, "charges_of_unlike_sites_e": {"Te1": -0.79, "Te2": -1.51}, "mean_basin_volumes_Å3": {"K": 22.6, "Ca": 17.8, "Te": 58.0}}, "ground_state": {"method": "r²SCAN+rVV10", "program": "our DFT code", "energy_above_hull_meV_per_atom": 11, "magnetic_order": "none"}, "notes_on_the_results": {"notes": ["The remaining notes are on the crystal's structure and ground state.", "Spin–orbit coupling takes the ground state's density of states at the Fermi level from 0.28 to 0.00 per eV per atom."]}, "run_times": {"this_property": ["Our DFT code, r²SCAN+rVV10 single point with Bader charges (15 atoms, 81 k-points): 88 s on 4 vCPUs (Intel Xeon)."]}}